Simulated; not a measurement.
{"formula": "Ba4NiOs2O12", "space_group": "R-3m", "property": "relaxed structure and formation energy", "method": {"name": "r²SCAN+U (U = 2.4 eV on Ni)", "program": "dft", "known_error": "On oxides and halides with a U in our tests, it missed measured formation enthalpies by 0.03 eV per atom and volumes by 1% on average. Its competing phases and elements may have used any of our builds. Put on one zero, their energies agreed within 0.13 meV per atom in nine of ten, but about one magnetic run in fifty ended in another state."}, "notes": ["A learned potential took the relaxation's first steps, and DFT finished it. No distortion of lower symmetry was looked for, except any that an order of spins or orbitals brings, so the crystal may be unstable against one.", "The values with spin–orbit coupling rest on a further run, with no atom moved and the spins started along c. All the others leave it out.", "The hull is built from a list of measured and predicted phases of these elements, in the same method. Most of those were relaxed by a learned potential and then loosely by DFT, which in a few left the potential's cell as it was.", "The energies of the metals with a U, and of O₂, F₂ and Cl₂, each have a shift that is fitted to measured formation enthalpies.", "A label such as Ba1 counts that element's sites, in the structure's order.", "The formation energy is relative to bcc Ba, Ni's fitted energy, hcp Os and O₂'s fitted energy.", "Our list of phases has no other structure of this formula, so none was compared.", "The magnetic orders were compared without spin–orbit coupling, which is strong on Os, and can change which is lowest.", "r²SCAN+U can choose the wrong magnetic order, or give one to a crystal that really has none."], "caution": "Some of these results are doubtful; see the notes after them.", "values": {"formation_energy_eV_per_atom": -2.199, "energy_above_hull_meV_per_atom": 0, "band_gap_eV": 0.0, "states_at_fermi_level_per_eV_per_atom": 0.27, "unenhanced_sommerfeld_coefficient_mJ_per_K2_per_mol_of_atoms": 0.64, "density_g_per_cm3": 7.58, "volume_Å3_per_atom": 13.61, "magnetic_order": "ferromagnetic", "kind_of_order_is_decided_in_this_method": true, "net_moment_μB_per_formula_unit": 4.0, "formation_energy_with_spin_orbit_eV_per_atom": -2.203, "band_gap_with_spin_orbit_eV": 0.0, "states_at_fermi_level_with_spin_orbit_per_eV_per_atom": 0.23, "dimensions_of_bonding": 3, "is_polar": false, "nearest_neighbours_Å": {"Os–O": 1.84, "Ni–O": 2.1, "Ba–O": 2.81}, "neighbours": {"Ba1": "12 O (3 at 2.85, 6 at 2.86 and 3 at 2.95 Å) [BaO₁₂ anticuboctahedron]", "Ba2": "12 O (3 at 2.81, 3 at 2.83 and 6 at 2.85 Å) [BaO₁₂ cuboctahedron]", "Ni": "6 O at 2.10 Å [NiO₆ octahedron]", "Os": "6 O (3 at 1.84 and 3 at 1.95 Å) [OsO₆ octahedron]", "O1": "1 Os at 1.84 Å and 4 Ba (1 at 2.81, 1 at 2.85 and 2 at 2.86 Å)", "O2": "1 Os at 1.95 Å, 1 Ni at 2.10 Å (Os–O–Ni 179°) and 4 Ba (1 at 2.83, 2 at 2.85 and 1 at 2.95 Å)"}, "shortest_distances_of_other_pairs_Å": {"Ba–Ni": 3.48, "Ba–Os": 3.5, "Ba–Ba": 3.85}, "lowest_mixture_of_other_formulas": [{"formula": "Ba2NiOsO6", "space_group": "Fm-3m", "share_of_atoms": 0.526, "formation_energy_eV_per_atom": -2.152, "structure_is_from": "our own calculations"}, {"formula": "Ba2OsO6", "space_group": "P-3m1", "share_of_atoms": 0.474, "formation_energy_eV_per_atom": -2.221, "structure_is_from": "our own calculations"}], "energy_above_that_mixture_meV_per_atom": -14}, "structure": {"cell": {"a": 5.694, "c": 27.623}, "sites": [["Ba", "6c", 0, 0, 0.1304], ["Ba", "6c", 0, 0, 0.2916], ["Ni", "3a", 0, 0, 0], ["Os", "6c", 0, 0, 0.4187], ["O", "18h", 0.1565, 0.8435, 0.4547], ["O", "18h", 0.1591, 0.8409, 0.623]], "relaxed_in": "r²SCAN+U (U = 2.4 eV on Ni)", "before_relaxation": {"source": "a guess, made by putting other elements into another crystal's structure, and relaxing or resizing it with learned potentials", "space_group": "R-3m", "cell": {"a": 5.683, "c": 27.754}, "sites": [["Ba", "6c", 0, 0, 0.1305], ["Ba", "6c", 0, 0, 0.2915], ["Ni", "3a", 0, 0, 0], ["Os", "6c", 0, 0, 0.4181], ["O", "18h", 0.158, 0.842, 0.4543], ["O", "18h", 0.1601, 0.8399, 0.6238]]}}, "notes_on_the_results": {"notes": ["The states at the Fermi level are averaged over about 0.1 eV. Its bands overlap so little that this average may be what gives it most of them, so they and the Sommerfeld coefficient are only rough.", "Through its 12 O, Ba1 shares faces with 7 Ba, 1 Ni and 3 Os, and corners with 9 Ba and 3 Os. Through its 12 O, Ba2 shares faces with 7 Ba, 3 Ni and 4 Os, and corners with 9 Ba. Through its 6 O, Ni shares faces with 8 Ba, and corners with 6 Os. Through its 6 O, Os shares faces with 7 Ba, and corners with 3 Ba and 3 Ni.", "The Ba₂NiOsO₆ in the mixture lies 4 meV per atom below a measured form, which is in space group P-3m1 (COD 1528935).", "The relaxed crystal is itself among the listed phases, one built by analogy with a form of Ba₄CoOs₂O₁₂.", "The Os ions lie on a symmetry axis and, by a rough count from the net moment, may have their d level partly filled. Uniform strains that split it led to no clearly lower state, but no run started from a Jahn–Teller distortion that alternates from ion to ion. So r²SCAN+U could have missed a gap that needs such a distortion, or an order of the orbitals or charges.", "Occupations of the d shells' natural orbitals, out of 1 for each spin, with U = 2.4 eV on Ni: Ni, majority 1.00 × 3, 0.99 × 2 and minority 0.99 × 3, 0.13 × 2.", "The electrons with a U may settle in several states, and this is the lowest that a search found in this cell.", "It has no gap, as the valence and conduction bands overlap, by at least 0.09 eV.", "With spin–orbit coupling it has no gap, as the valence and conduction bands, of both spins together, overlap by at least 0.05 eV. Without it there is none, as they overlap by at least 0.09 eV. The two overlaps come from different k-points, so a change in them needn't all be the coupling's.", "The crystal comes out as a metal with its U, which suits insulators: a U favours moments, and an order of charges or orbitals that would open a gap can be missed."]}, "run_times": {"relaxation_and_ground_state": ["The learned potential PET-OMat, first guess at the structure, which DFT may not use (19 atoms): 9 s on 4 vCPUs (AMD EPYC).", "r²SCAN+U single point, 7 runs (19 atoms): from 13 s (108 k-points, light settings) to 21 s (108 k-points, spin-polarised, light settings) on 4 vCPUs (Intel Xeon), summing to 2.1 min.", "r²SCAN+U single point, 14 runs (spin-polarised): from 8 s (38 atoms, 64 k-points, light settings) to 2.5 min (38 atoms, 196 k-points) on 16 vCPUs, summing to 8.8 min.", "r²SCAN+U search for the lowest filling of the orbitals, 2 runs (19 atoms, 16 k-points, spin-polarised, light settings): 24 to 44 s each on 4 vCPUs (Intel Xeon).", "r²SCAN+U relaxation, 2 runs (spin-polarised): 19 s (19 atoms, 196 k-points, 7 steps) and 56 s (38 atoms, 80 k-points, 8 steps) on 16 vCPUs (AMD EPYC).", "r²SCAN+U single point (19 atoms, 108 k-points, spin-polarised, light settings): 73 s on 4 vCPUs (Intel Xeon).", "r²SCAN+U single point, 3 runs (spin-polarised, light settings): from 65 s (38 atoms, 54 k-points) to 3.7 min (19 atoms, 108 k-points) on 16 vCPUs, summing to 7.4 min.", "r²SCAN+U single point with band energies, 5 runs (19 atoms, 392 k-points, spin-polarised): from 17 s (bands at 22 k-points) to 49 s (bands at 300 k-points) on 16 vCPUs, summing to 2.5 min.", "r²SCAN+U single point with density of states (19 atoms, 108 k-points, 864-point k-mesh for the density of states, spin-polarised): 20 s on 16 vCPUs (AMD EPYC).", "r²SCAN+U+SOC single point with density of states (19 atoms, 108 k-points, 864-point k-mesh for the density of states): 45 s on 16 vCPUs (AMD EPYC).", "r²SCAN+U+SOC single point with band energies (19 atoms, 108 k-points, bands at 16 k-points): 27 s on 16 vCPUs (Intel Xeon).", "Together these used 6.1 vCPU-hours."]}}